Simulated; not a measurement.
{"formula": "ZrV2O6", "space_group": "Cm", "property": "surface energy and band edges", "of": {"face": "(0 0 1)", "terminations": ["VO, with O at 0.45 Å beneath it as cut", "O, with V at 0.19 Å beneath it as cut"]}, "method": {"name": "r²SCAN+U (U = 1 eV on V) on a slab", "program": "dft"}, "notes": ["The cut breaks 22.7 V–O (2.00 to 2.17 Å) bonds per nm², for the two new faces together.", "The slab's two sides differ, so its energy and stress are their means, and any pair of numbers is in the order of the terminations.", "With a U, the d or f electrons at a face may have several states, and no other was sought.", "The slab is bare and stoichiometric. A learned potential (PET-OMat) chose its cut.", "The remaining notes are on the crystal's structure and ground state.", "r²SCAN+U can choose the wrong magnetic order, or give one to a crystal that really has none.", "A U can give moments to a compound with one d electron that really has none, as it does the metal SrVO₃, and VO₂, whose ions really pair."], "caution": "Some of these results are doubtful; see the notes after them.", "values": {"mean_surface_energy_J_per_m2": null, "ionisation_energy_eV": null, "electron_affinity_eV": null}, "structure": {"cell": {"a": 9.677, "b": 3.642, "c": 6.553, "beta": 118.35}, "sites": [["Zr", "2a", 0, 0, 0], ["V", "2a", 0.165, 0, 0.6087], ["V", "2a", 0.8012, 0, 0.3581], ["O", "2a", 0.0132, 0, 0.6849], ["O", "2a", 0.2367, 0, 0.3525], ["O", "2a", 0.3469, 0, 0.8836], ["O", "2a", 0.6303, 0, 0.0659], ["O", "2a", 0.7109, 0, 0.5765], ["O", "2a", 0.9512, 0, 0.278]], "relaxed_in": "r²SCAN+U (U = 1 eV on V)", "starting_structure": "a calculated one from the Alexandria database", "slab": {"atoms": 54, "thickness_A": 17.3, "surface_cell": {"a": 5.17, "b": 7.28, "gamma": 69.4}}}, "ground_state": {"method": "r²SCAN+U", "program": "dft", "energy_above_hull_meV_per_atom": 63, "magnetic_order": "antiferromagnetic"}, "notes_on_the_results": {"notes": ["Those differ slightly, which adds to the error of any difference between the runs, and can by itself fail a check.", "As cut, the slab has an electric field inside, from a polar cut or from charge that passes between its sides, and it wasn't relaxed. Another termination of this face needn't have one. Such a field tilts a slab's levels, and makes its energy depend on its thickness. So its figures are unreliable, and none is given as a value."], "on_the_method": {"known_error": "None applies, since it gives no value."}}, "run_times": {"this_property": ["The learned potential PET-OMat, first guess at the structure, which DFT may not use (18 atoms): 7 s on 4 vCPUs (AMD EPYC).", "The learned potential PET-OMat, screening and relaxations of candidate slabs, 7 runs: from 86 s (at most 96 atoms, 1 face) to 7.8 min (at most 96 atoms, 14 faces) on 16 vCPUs, summing to 23 min.", "r²SCAN+U single point (90 atoms, 9 k-points, spin-polarised, cell with vacuum): 29 min on 16 vCPUs (AMD EPYC).", "r²SCAN+U single point (144 atoms, 6 k-points, spin-polarised, cell with vacuum): 39 min on 32 vCPUs (AMD EPYC).", "r²SCAN+U single point, 14 runs (spin-polarised): from 13 s (18 atoms, 60 k-points) to 22 min (90 atoms, 64 k-points, cell with vacuum) on 16 vCPUs (AMD EPYC), summing to 84 min.", "r²SCAN+U single point, 2 runs (spin-polarised, cell with vacuum): 25 min (108 atoms, 56 k-points) and 33 min (144 atoms, 40 k-points) on 32 vCPUs (AMD EPYC).", "r²SCAN+U relaxation in a fixed cell, 6 runs (spin-polarised): from 31 s (18 atoms, 63 k-points, 8 steps) to 23 min (90 atoms, 25 k-points, cell with vacuum, 11 steps) on 16 vCPUs (AMD EPYC), summing to 66 min.", "r²SCAN+U single point, with its SCF unconverged, 2 runs (90 atoms, 9 k-points, spin-polarised, cell with vacuum): 39 to 65 min each on 16 vCPUs (AMD EPYC).", "r²SCAN+U single point, with its SCF unconverged (144 atoms, 6 k-points, spin-polarised, cell with vacuum): 60 min on 32 vCPUs (AMD EPYC).", "r²SCAN+U single point, unfinished, 2 runs (90 atoms, 9 k-points, spin-polarised, cell with vacuum): 5.0 h each on 32 vCPUs (AMD EPYC).", "r²SCAN+U single point, out of memory (144 atoms, 6 k-points, spin-polarised, cell with vacuum): 12 s on 32 vCPUs (Intel Xeon).", "r²SCAN+U single point with band energies (18 atoms, 36 k-points, bands at 1 k-point, spin-polarised): 20 s on 4 vCPUs (AMD EPYC).", "HSE06 single point with band energies (18 atoms, 36 k-points, bands at 4 k-points, spin-polarised): 73 s on 16 vCPUs (AMD EPYC).", "Together these used 486 vCPU-hours.", "These runs were for 6 cuts of its faces together."]}}